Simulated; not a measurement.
{"formula": "CeRhZn", "space_group": "Pnma", "property": "relaxed structure and formation energy", "method": {"name": "r²SCAN", "program": "dft", "known_error": "On alloys and other crystals with few anions or none in our tests, it missed measured formation enthalpies by 0.05 eV per atom and volumes by 1.5% on average. Its competing phases and elements may have used any of our builds. Put on one zero, their energies agreed within 0.13 meV per atom in nine of ten, but about one magnetic run in fifty ended in another state."}, "notes": ["A learned potential took the relaxation's first steps, and DFT finished it. No distortion of lower symmetry was looked for, except any that an order of spins or orbitals brings, so the crystal may be unstable against one.", "The hull is built from a list of measured and predicted phases of these elements, in the same method. Most of those were relaxed by a learned potential and then loosely by DFT, which in a few left the potential's cell as it was.", "In our tests the cohesive energies of 22 transition metals missed by 0.4 eV per atom on average, and a compound carries its elements' errors in proportion.", "The states at the Fermi level are averaged over about 0.1 eV.", "A label such as Ce1 counts that element's sites, in the structure's order.", "The formation energy is relative to fcc Ce, fcc Rh and hcp Zn.", "The relaxed crystal is itself among the listed phases, one from the Materials Project.", "r²SCAN leaves the 4f electron of trivalent Ce at the Fermi level, which can make an insulator a metal. A partly filled 4f shell has several states in r²SCAN, and a calculation can end in one that is up to 0.1 eV per atom above the lowest.", "r²SCAN can give a metal moments that are too large, or that the real one lacks, and can choose the wrong order.", "The moment on Ce is the spin alone, without the orbital moment, which opposes the spin and is usually larger."], "caution": "Some of these results are doubtful; see the notes after them.", "structure": {"cell": {"a": 7.513, "b": 3.851, "c": 16.113}, "sites": [["Ce", "4c", 0.0633, 0.25, 0.2151], ["Ce", "4c", 0.1788, 0.25, 0.441], ["Rh", "4c", 0.2464, 0.25, 0.8203], ["Rh", "4c", 0.2528, 0.25, 0.0609], ["Zn", "4c", 0.1088, 0.25, 0.651], ["Zn", "4c", 0.4959, 0.25, 0.5583]], "relaxed_in": "r²SCAN", "before_relaxation": {"source": "a calculated one from the Materials Project", "space_group": "Pnma", "cell": {"a": 7.375, "b": 3.935, "c": 16.232}, "sites": [["Ce", "4c", 0.053, 0.25, 0.2164], ["Ce", "4c", 0.1728, 0.25, 0.4409], ["Rh", "4c", 0.2452, 0.25, 0.815], ["Rh", "4c", 0.2505, 0.25, 0.0625], ["Zn", "4c", 0.1184, 0.25, 0.6519], ["Zn", "4c", 0.4976, 0.25, 0.5602]]}}, "values": {"formation_energy_eV_per_atom": -0.706, "energy_above_hull_meV_per_atom": 0, "cohesive_energy_eV_per_atom": 4.33, "band_gap_eV": 0.0, "states_at_fermi_level_per_eV_per_atom": 0.91, "unenhanced_sommerfeld_coefficient_mJ_per_K2_per_mol_of_atoms": 2.15, "density_g_per_cm3": 8.79, "volume_Å3_per_atom": 19.42, "magnetic_order": "antiferromagnetic", "kind_of_order_is_decided_in_this_method": false, "net_moment_μB_per_formula_unit": 0.0, "dimensions_of_bonding": 3, "is_polar": false, "nearest_neighbours_Å": {"Rh–Zn": 2.63, "Ce–Rh": 2.78}, "neighbours": {"Ce1": "5 Rh (1 at 2.86, 2 at 2.94 and 2 at 3.07 Å), 6 Zn (2 at 3.17, 2 at 3.21 and 2 at 3.29 Å) and 6 Ce at 3.74 to 3.92 Å", "Ce2": "5 Rh (2 at 2.78, 2 at 2.79 and 1 at 3.20 Å), 6 Zn at 3.04 to 3.43 Å and 6 Ce at 3.74 to 3.85 Å", "Rh1": "3 Zn (1 at 2.71, 1 at 2.76 and 1 at 2.92 Å) and 6 Ce (2 at 2.79, 2 at 2.94 and 2 at 3.07 Å)", "Rh2": "5 Zn (2 at 2.63, 2 at 2.68 and 1 at 2.72 Å) and 4 Ce (2 at 2.78, 1 at 2.86 and 1 at 3.20 Å)", "Zn1": "4 Rh (2 at 2.63, 1 at 2.76 and 1 at 2.92 Å), 6 Ce (2 at 3.17, 2 at 3.25 and 2 at 3.29 Å) and 1 Zn at 3.27 Å", "Zn2": "4 Rh (2 at 2.68, 1 at 2.71 and 1 at 2.72 Å), 3 Zn (2 at 2.69 and 1 at 3.27 Å) and 5 Ce (1 at 3.04, 2 at 3.11 and 2 at 3.21 Å) [distorted cuboctahedron]"}, "shortest_distances_of_other_pairs_Å": {"Rh–Rh": 3.85}, "lowest_mixture_of_other_formulas": [{"formula": "CeRhZn2", "space_group": "P2_1/m", "share_of_atoms": 0.667, "formation_energy_eV_per_atom": -0.623, "structure_is_from": "Alexandria"}, {"formula": "CeRh", "space_group": "Cmcm", "share_of_atoms": 0.333, "formation_energy_eV_per_atom": -0.794, "structure_is_from": "the Materials Project"}], "energy_above_that_mixture_meV_per_atom": -25}, "notes_on_the_results": {"notes": ["Another structure of this formula, in space group Pnma too but with its atoms arranged differently, lies 11 meV per atom above the crystal.", "The magnetic order is undecided, since the lowest states are too close to rank with confidence."]}, "run_times": {"relaxation_and_ground_state": ["r²SCAN single point (24 atoms, 24 k-points, spin-polarised): 71 s on 4 vCPUs (AMD EPYC).", "r²SCAN single point, 17 runs: from 14 s (24 atoms, 96 k-points, light settings) to 8.4 min (48 atoms, 120 k-points, spin-polarised) on 16 vCPUs (AMD EPYC), summing to 32 min.", "r²SCAN relaxation (24 atoms, 100 k-points, spin-polarised, 6 steps): 2.1 min on 16 vCPUs (AMD EPYC).", "r²SCAN single point with band energies, 2 runs (48 atoms, 120 k-points, bands at 62 k-points, spin-polarised): 8.9 min each on 16 vCPUs (AMD EPYC).", "Together these used 14 vCPU-hours."]}}